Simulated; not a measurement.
{"formula": "Mg2Zr5O12", "space_group": "P-1", "property": "electric field gradients and quadrupole couplings", "method": {"name": "r²SCAN", "program": "dft", "known_error": "In our tests on 74 crystals, 83 quadrupole couplings of various elements lay typically 10% from the measured ones, and within 25% four times in five, though small ones can be far off."}, "notes": ["The gradients are for atoms at rest. Vzz is the tensor's principal value of largest size. A coupling is the size of eQVzz/h, for the isotope's tabulated quadrupole moment Q (Stone, IAEA, INDC(NDS)-0833, 2021). A site's number counts its element's sites in the structure's order.", "The remaining notes are on the crystal's structure and ground state.", "The gap in r²SCAN is typically 20 to 30% too narrow, by our tests."], "caution": "Some of these results are doubtful; see the notes after them.", "structure": {"cell": {"a": 6.071, "b": 6.171, "c": 12.417, "alpha": 99.52, "beta": 99.45, "gamma": 98.89}, "sites": [["Mg", "2i", 0.0965, 0.1372, 0.4097], ["Mg", "2i", 0.3614, 0.6789, 0.9538], ["Zr", "2i", 0.1135, 0.1457, 0.9116], ["Zr", "2i", 0.1784, 0.3908, 0.6808], ["Zr", "2i", 0.2011, 0.3858, 0.1798], ["Zr", "2i", 0.3646, 0.6998, 0.4491], ["Zr", "2i", 0.4868, 0.9929, 0.7523], ["O", "2i", 0.0529, 0.413, 0.8356], ["O", "2i", 0.0727, 0.8129, 0.4594], ["O", "2i", 0.0786, 0.8197, 0.9565], ["O", "2i", 0.0868, 0.4187, 0.3397], ["O", "2i", 0.1635, 0.064, 0.7106], ["O", "2i", 0.189, 0.0531, 0.1909], ["O", "2i", 0.3136, 0.421, 0.039], ["O", "2i", 0.3278, 0.4511, 0.5473], ["O", "2i", 0.4101, 0.674, 0.7813], ["O", "2i", 0.4265, 0.6816, 0.2847], ["O", "2i", 0.4347, 0.0829, 0.4101], ["O", "2i", 0.441, 0.1098, 0.9092]], "relaxed_in": "r²SCAN", "starting_structure": "a calculated one from the Materials Project"}, "values": {"sites": {"Mg1": {"Vzz_1e21_V_per_m2": -0.7, "asymmetry": 0.92, "Vzz_axis": "at 68° to its shortest bond (to O)", "isotope": "25Mg", "quadrupole_coupling_size_MHz": 3.39, "highest_NQR_line_MHz": 0.909}, "Mg2": {"Vzz_1e21_V_per_m2": -1.14, "asymmetry": 0.71, "Vzz_axis": "at 66° to its shortest bond (to O)", "isotope": "25Mg", "quadrupole_coupling_size_MHz": 5.49, "highest_NQR_line_MHz": 1.52}, "Zr1": {"Vzz_1e21_V_per_m2": 10.7, "asymmetry": 0.53, "isotope": "91Zr", "quadrupole_coupling_size_MHz": 45.4, "highest_NQR_line_MHz": 13.0}, "Zr2": {"Vzz_1e21_V_per_m2": 9.03, "asymmetry": 0.07, "isotope": "91Zr", "quadrupole_coupling_size_MHz": 38.4, "highest_NQR_line_MHz": 11.5}, "Zr3": {"Vzz_1e21_V_per_m2": 9.36, "asymmetry": 0.62, "isotope": "91Zr", "quadrupole_coupling_size_MHz": 39.8, "highest_NQR_line_MHz": 11.2}, "Zr4": {"Vzz_1e21_V_per_m2": 8.74, "asymmetry": 0.37, "isotope": "91Zr", "quadrupole_coupling_size_MHz": 37.2, "highest_NQR_line_MHz": 10.9}, "Zr5": {"Vzz_1e21_V_per_m2": 12.3, "asymmetry": 0.28, "isotope": "91Zr", "quadrupole_coupling_size_MHz": 52.3, "highest_NQR_line_MHz": 15.4}, "O1": {"Vzz_1e21_V_per_m2": -2.28, "asymmetry": 0.84, "isotope": "17O", "quadrupole_coupling_size_MHz": 1.41, "highest_NQR_line_MHz": 0.384}, "O2": {"Vzz_1e21_V_per_m2": 2.03, "asymmetry": 0.62, "isotope": "17O", "quadrupole_coupling_size_MHz": 1.26, "highest_NQR_line_MHz": 0.354}, "O3": {"Vzz_1e21_V_per_m2": 1.88, "asymmetry": 0.48, "isotope": "17O", "quadrupole_coupling_size_MHz": 1.17, "highest_NQR_line_MHz": 0.336}, "O4": {"Vzz_1e21_V_per_m2": -1.9, "asymmetry": 0.82, "isotope": "17O", "quadrupole_coupling_size_MHz": 1.18, "highest_NQR_line_MHz": 0.321}, "O5": {"Vzz_1e21_V_per_m2": -2.66, "asymmetry": 0.22, "isotope": "17O", "quadrupole_coupling_size_MHz": 1.64, "highest_NQR_line_MHz": 0.488}, "O6": {"Vzz_1e21_V_per_m2": 2.12, "asymmetry": 0.25, "isotope": "17O", "quadrupole_coupling_size_MHz": 1.31, "highest_NQR_line_MHz": 0.388}, "O7": {"Vzz_1e21_V_per_m2": -2.09, "asymmetry": 0.7, "isotope": "17O", "quadrupole_coupling_size_MHz": 1.29, "highest_NQR_line_MHz": 0.36}, "O8": {"Vzz_1e21_V_per_m2": 2.36, "asymmetry": 0.98, "isotope": "17O", "quadrupole_coupling_size_MHz": 1.46, "highest_NQR_line_MHz": 0.387}, "O9": {"Vzz_1e21_V_per_m2": 1.99, "asymmetry": 0.92, "isotope": "17O", "quadrupole_coupling_size_MHz": 1.23, "highest_NQR_line_MHz": 0.33}, "O10": {"Vzz_1e21_V_per_m2": -2.11, "asymmetry": 0.63, "isotope": "17O", "quadrupole_coupling_size_MHz": 1.3, "highest_NQR_line_MHz": 0.367}, "O11": {"Vzz_1e21_V_per_m2": -1.42, "asymmetry": 0.27, "isotope": "17O", "quadrupole_coupling_size_MHz": 0.88, "highest_NQR_line_MHz": 0.26}, "O12": {"Vzz_1e21_V_per_m2": 1.48, "asymmetry": 0.47, "isotope": "17O", "quadrupole_coupling_size_MHz": 0.917, "highest_NQR_line_MHz": 0.265}}}, "ground_state": {"method": "r²SCAN", "program": "dft", "energy_above_hull_meV_per_atom": 44, "magnetic_order": "none"}, "notes_on_the_results": {"notes": ["Where the asymmetry is near 1, Vzz's sign and axis say little."]}, "run_times": {"this_property": ["r²SCAN single point with electric field gradients (38 atoms, 108 k-points): 27 s on 16 vCPUs (AMD EPYC)."]}}